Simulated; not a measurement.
{"formula": "SrMoF7", "space_group": "P2_1", "property": "orbital make-up of the electronic states", "method": {"name": "r²SCAN+U (U = 2.7 eV on Mo), with Löwdin's projections of the states", "program": "our DFT code", "known_error": "In our tests on eleven compounds of Cr to Ni, VASP's U, which acts on other orbitals than our DFT code's, gave the d states 1 to 9 points more of the valence edge, in one made the lowest empty state another band's, and moved the d states' centre up by up to 0.4 eV and the anion's p down by up to 0.6 in the five where those were compared, while another choice of orbitals often changes a share by 10 to 60% of itself."}, "notes": ["Our DFT code projects the states on free atoms' orbitals, made orthogonal by Löwdin's method, and our own script averages over energy, so counts and shares are approximate.", "A shell's centre is the mean energy of the middle 80% of its filled states, over all its element's atoms, and its marks are the means around their 10% and 90% points. Its count includes its share of the bonds, so a formally empty shell has one too.", "What a shell has below the lowest energy that is counted, as in the 2s bands of N, O and F, is left out, so its count can be short.", "Energies are from the valence-band top, and states are counted down to −12 eV. A shell may have gaps between its marks, so its centre is a mean and needn't be a level. Weight in a distant band can pull a mark far out, and the centre too.", "The U lowers the filled states of the shell that it acts on and raises the empty ones, so these figures depend on its size.", "The shares of the highest filled and the lowest empty state are means over any states that are degenerate with them. Those within 0.3 eV can differ, since a flatter band nearby can outweigh that state.", "The rest of the states lies in shells that aren't named, such as most elements' outer s, or in no orbital, as between the atoms. Most metals' empty p shells aren't projected on, so their neighbours' counts and shares take in part of that weight.", "The empty d shell of Sr is projected on for the shares, and not for the counts.", "The d shell of Sr is wide enough to take in part of the neighbours' states, so its weight in the filled states can be too high.", "The remaining notes are on the crystal's structure and ground state.", "The gap in r²SCAN+U may be too narrow, but a U on Mo or W can also open a gap in a crystal that is really a metal.", "r²SCAN+U can choose the wrong magnetic order, or give one to a crystal that really has none.", "A U can give moments to a compound with one d electron that really has none, as it does the metal SrVO₃, and VO₂, whose ions really pair.", "With a U, an order of the d orbitals can distort a crystal far more than it really does."], "caution": "The crystal's structure or ground state is in some doubt; see the notes after the results.", "structure": {"cell": {"a": 4.887, "b": 7.178, "c": 6.654, "beta": 95}, "sites": [["Sr", "2a", 0.0334, 0, 0.3129], ["Mo", "2a", 0.4624, 0.9955, 0.7795], ["F", "2a", 0.1708, 0.9812, 0.9515], ["F", "2a", 0.1949, 0.8224, 0.6368], ["F", "2a", 0.2004, 0.1807, 0.6486], ["F", "2a", 0.302, 0.2836, 0.198], ["F", "2a", 0.309, 0.7107, 0.2279], ["F", "2a", 0.364, 0.5101, 0.9441], ["F", "2a", 0.4324, 0.4987, 0.4982]], "relaxed_in": "r²SCAN+U (U = 2.7 eV on Mo)", "starting_structure": "a guess, made by putting other elements into another crystal's structure, and relaxing or resizing it with learned potentials"}, "values": {"filled_shells": {"Mo 4d": {"electrons_per_atom": 3.1, "centre_eV": -5.37, "lower_mark_eV": -6.6, "upper_mark_eV": -0.1}, "F 2p": {"electrons_per_atom": 5.6, "centre_eV": -4.06, "lower_mark_eV": -6.1, "upper_mark_eV": -2.5}}, "shares_within_0.3_eV_of_the_valence_band_top_percent": {"Mo 4d": 54, "F 2p": 41, "Sr 4d": 1, "the rest": 3}, "shares_within_0.3_eV_of_the_conduction_band_bottom_percent": {"Mo 4d": 69, "F 2p": 26, "Sr 4d": 1, "the rest": 4}, "shares_of_the_highest_filled_state_percent": {"Mo 4d": 54, "F 2p": 42, "Sr 4d": 1, "the rest": 3}, "shares_of_the_lowest_empty_state_percent": {"Mo 4d": 69, "F 2p": 25, "Sr 4d": 2, "the rest": 4}, "other_spins_edge_below_the_valence_band_top_eV": 2.16, "other_spins_edge_above_the_conduction_band_bottom_eV": 0.65, "top_and_bottom_have_opposite_spins": false}, "ground_state": {"method": "r²SCAN+U", "program": "our DFT code", "energy_above_hull_meV_per_atom": 0, "magnetic_order": "ferromagnetic", "kind_of_order_is_decided_in_this_method": false}, "notes_on_the_results": {"notes": ["The remaining notes are on the crystal's structure and ground state.", "The crystal's relaxation began in space group P2_1/m with 18 atoms in the primitive cell, and didn't keep that symmetry.", "The magnetic order is undecided, since the lowest states are too close to rank with confidence.", "The electrons with a U may settle in several states, and this is the lowest that a search found in this cell."]}, "run_times": {"this_property": ["Our DFT code, r²SCAN+U single point with density of states, 2 runs (18 atoms, 80 k-points, 864-point k-mesh for the density of states, spin-polarised): 2.0 to 2.6 min each on 16 vCPUs (AMD EPYC).", "Of these, the runs added for the analysis of the shells (methods run: r²SCAN+U) used 33 vCPU-minutes.", "Of these, the runs added for the analysis of the band edges (methods run: r²SCAN+U) used 42 vCPU-minutes.", "A calculation may also rest on runs that weren't added for it."]}}